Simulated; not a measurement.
{"series": "Crystals of Fe3 with 5 ligands bound by 2 O, 2 ligands bound by 2 O to 3 metal atoms", "what_changes": "the ligands, or the crystal's form", "about": "These values are gathered from the members' own records, and the series may have further members that aren't given here. A pair of members is compared in the methods that have both. The methods disagree on it if two put it in opposite orders, each by more than any stated margin, and it's otherwise too close to tell if one is within that margin. Signs are counted likewise. A percentage is null where the mean size is within the margin. Agreement between methods doesn't show that they're right.", "quantities": [{"quantity": "the static energy of sublimation, in kJ/mol", "methods_and_checks": ["Plane-wave PAW DFT in VASP 6.6.1, at 520 eV, without spin–orbit coupling. rev-vdW-DF2 relaxed the crystal, with its cell and in its starting symmetry unless a mode at Γ proved clearly unstable, and the free molecule. r²SCAN-D4, r²SCAN+rVV10 and, in all but the dearest crystals, PBE0-D4 are single points on those structures. The compound is taken to stay this crystal and to evaporate whole: melting, other crystal forms, the loss of a ligand and decomposition weren't calculated, so a value doesn't show that it can be sublimed. In a check against measurements, rev-vdW-DF2 met our marks for enthalpies and temperatures, but missed our mark for changes between like compounds. They're mostly halides, carbonyls, cyclopentadienyls and β-diketonates, with no amide or alkoxide. Some vibrations, single points and gases' shapes were redone after its first scores. On 69 measured crystals the enthalpy's mean error was 13% in rev-vdW-DF2, 13% in r²SCAN-D4, 19% in r²SCAN+rVV10 and 11% in PBE0-D4, with biases of +8%, +3%, +17% and +3%. Part of that is the measurements', as two of one compound differ by 13% on average, in the 39 that have several. In rev-vdW-DF2 the change between 92 like pairs was off by 14 kJ/mol (81% of its mean size), with the right sign in 40 of the 53 changes of 10 kJ/mol or more. On 29, the kelvins at which a measured pressure is reached were off by 8%, 12%, 8% and 12%, in that order of methods, and the pressures by a mean 1.0, 1.6, 1.0 and 1.7 powers of ten. For the 16 metal-organics, hypothetical packings included, log10 of the calculated pressure over the measured one averaged +1.2, +1.9, +0.1 and +2.4, and 9 M(acac)3's entropies of sublimation were 12 to 20% too high, which r²SCAN+rVV10's high enthalpies offset. Hypothetical packings were off by 24% in 25 enthalpies and 15% in 6 temperatures, in rev-vdW-DF2. The worst temperature, ZrBr4's, was off by -44%."], "members": [{"member": "Fe3(acac)3(hfac)4 (acac is CC(=O)C=C(C)[O-]; hfac is FC(F)(F)C(=O)C=C([O-])C(F)(F)F) in P2_1, COD 1518762", "rev-vdW-DF2": 187.1, "r²SCAN-D4": 181.6, "r²SCAN+rVV10": 223.9}, {"member": "Fe3(acac)2(hfac)5 (acac is CC(=O)C=C(C)[O-]; hfac is FC(F)(F)C(=O)C=C([O-])C(F)(F)F) in C2/c, COD 1518764", "rev-vdW-DF2": 184.3, "r²SCAN-D4": 179.4, "r²SCAN+rVV10": 223.5}], "agreement": {"margin": 2.0, "all methods": {"on_each_member's_sign": {"agree": 2, "disagree": 0}, "on_each_pair's_order": {"agree": 0, "disagree": 0, "too_close_to_tell": 1}}, "r²SCAN-D4 against rev-vdW-DF2": {"on_each_member's_sign": {"agree": 2, "disagree": 0}, "on_each_pair's_order": {"agree": 1, "disagree": 0}, "mean_difference": -5.2, "mean_absolute_difference_as_percent_of_the_mean_size": 2.8, "mean_absolute_difference_in_changes_between_members_as_percent_of_their_mean_size": 21.4}, "r²SCAN+rVV10 against rev-vdW-DF2": {"on_each_member's_sign": {"agree": 2, "disagree": 0}, "on_each_pair's_order": {"agree": 0, "disagree": 0, "too_close_to_tell": 1}, "mean_difference": 38.0, "mean_absolute_difference_as_percent_of_the_mean_size": 20.5, "mean_absolute_difference_in_changes_between_members_as_percent_of_their_mean_size": 85.7}}}]}